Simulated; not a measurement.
{"formula": "BaBi2B4O10", "space_group": "P2_1/c", "property": "point defect", "of": {"defect": "Ba on Bi's site", "site": ["Bi", "4e", 0.273, 0.6493, 0.6283]}, "method": {"name": "r²SCAN supercell at one k-point, searched from several starting structures in PBEsol, relaxed in VASP, given its energies by single points in our DFT code, corrected for its size, and set against HSE06's band edges", "program": "VASP 6.6.1 for the supercells' structures, with our DFT code for their energies, our DFT code for the band edges and the permittivity, and pydefect 0.10.1 for the correction", "known_error": "This sort of defect wasn't checked systematically, but donors' levels deeper than 0.1 eV were 0.4 eV from measured ones on average, and anion vacancies' 0.6 eV, and localised holes were up to 0.8 eV too deep; formation energies were 0.5 eV off for Schottky and Frenkel pairs, nearly all in halides, and a like calculation of neutral oxygen vacancies was 0.8 eV off. All those tests but the oxygen vacancies' had VASP's energies for the supercells, and not our DFT code's. The cells weren't relaxed again in our DFT code, which would usually change the energies only slightly. A capture's relaxation and emission peak are more sensitive to that."}, "notes": ["Charges from +1 to −1 were calculated, in a supercell of 136 atoms whose images lie 12.0 Å apart. There, at one mean-value k-point, away from Γ, VASP relaxed twelve defect structures with PBEsol, and then, with r²SCAN, the best at each charge that the defect held. A relaxation stops, often at its first step in the second functional, once it is predicted to gain under 4 meV more in the first or 8 meV in the second, and that gain is counted. One that runs out of steps may have up to 50 meV left. The size correction (after Kumagai and Oba) uses a static permittivity of 11.1 to 16.0 by axis. Of two sites it is on the one that is lowest at a charge of −1, by 0.25 eV in PBEsol. Its other charges were started only there, and on another site its levels may differ.", "Only the nearest neighbours are listed, so longer bonds may be left out. In such a compound of Bi, HSE06's gap may be too wide as well as too narrow, and the levels' depths err with it. The edges' error also passes into the formation energies of charged states, and of those with a shallow or localised carrier.", "The remaining notes are on the crystal's structure and ground state.", "With spin–orbit coupling a gap in r²SCAN is usually too narrow, so it needn't be nearer the real one than the gap without."], "caution": "Some of these results are doubtful; see the notes after them.", "structure": {"cell": {"a": 10.173, "b": 6.392, "c": 12.491, "beta": 102.99}, "sites": [["Ba", "4e", 0.1276, 0.0936, 0.3765], ["Bi", "4e", 0.273, 0.6493, 0.6283], ["Bi", "4e", 0.4834, 0.178, 0.6169], ["B", "4e", 0.0063, 0.1094, 0.1048], ["B", "4e", 0.1971, 0.1292, 0.659], ["B", "4e", 0.2166, 0.5842, 0.3276], ["B", "4e", 0.3879, 0.2049, 0.8297], ["O", "4e", 0.0556, 0.5818, 0.6374], ["O", "4e", 0.0889, 0.2353, 0.5766], ["O", "4e", 0.1264, 0.6641, 0.3996], ["O", "4e", 0.1323, 0.0083, 0.73], ["O", "4e", 0.2733, 0.5024, 0.0966], ["O", "4e", 0.2874, 0.7272, 0.7982], ["O", "4e", 0.2889, 0.2124, 0.2257], ["O", "4e", 0.313, 0.0653, 0.8885], ["O", "4e", 0.4385, 0.124, 0.4054], ["O", "4e", 0.4959, 0.0965, 0.7901]], "relaxed_in": "r²SCAN", "starting_structure": "a calculated one from the Materials Project"}, "values": {"host_band_gap_eV": 4.7, "stable_charges": [0, -1], "further_charges_may_be_stable": true, "transition_levels": [{"charges": "0/-1", "above_valence_band_eV": 1.2, "below_conduction_band_eV": 3.5, "kind": "hole localised at the defect"}], "formation_energy_with_fermi_level_at_valence_band_top_eV": {"+1": null, "0": 1.39, "-1": 2.6}, "formation_energy_with_fermi_level_in_mid_gap_eV": 0.25, "growth_for_these_energies": {"favours_the_defect": "most", "chemical_potentials_from_elements_at_0_K_eV": {"Ba": -5.55, "Bi": -1.67}, "in_equilibrium_with": ["O₂ gas at 1000 K and 1 bar", "solid BaB₂O₄ from our own calculations", "solid BaBiO(BO₃) from the Materials Project"]}, "opposite_growth": {"chemical_potentials_from_elements_at_0_K_eV": {"Ba": -5.33, "Bi": 0.0}, "in_equilibrium_with": ["elemental Bi", "solid Bi₄O₃(BO₃)₂ from the Materials Project", "solid Bi₃B₅O₁₂ from the Materials Project"], "adds_to_formation_energy_eV": 1.44}, "unpaired_electrons": {"0": 1, "-1": 0}, "capture_of_a_carrier": {"charge_before": 0, "captures": "electron", "zero_phonon_line_eV": 3.5, "relaxation_energy_eV": 1.24, "mean_phonon_energy_meV": 86, "huang_rhys_factor": null, "classical_barrier_to_nonradiative_capture_eV": 1.03, "emission_peak_if_radiative_eV": 2.26, "emission_width_at_300_K_eV": 0.8}}, "ground_state": {"method": "r²SCAN", "program": "our DFT code", "energy_above_hull_meV_per_atom": 0, "magnetic_order": "none"}, "notes_on_the_results": {"notes": ["Aligned by the mean electrostatic potential, HSE06's valence-band top lies 0.59 eV below r²SCAN's, and its conduction-band bottom 0.22 eV above r²SCAN's, whose gap is 3.89 eV with the supercell's settings. These values leave out spin–orbit coupling, which narrows the ground state's gap by 0.41 eV. Unless it is said below, a deep level stays put while those edges move, so its depth changes by that edge's shift.", "The formation energies and levels are from single points in our DFT code with r²SCAN, at the same k-point, on the structures that VASP relaxed: the perfect cell's and the defect's at charges of +1, 0 and −1, and also as the trapped hole distorts it. The elements' energies are our DFT code's too, as the chemical potentials are. The structures, the spins, the orbitals that decide which states count and the relaxation that follows a capture are VASP's. So are r²SCAN's own gap and band edges above, and the energy by which the perfect crystal traps a carrier, which therefore compares only roughly with the energies here.", "At the level (0/−1) the hole is localised on a pair of O that were 2.42 Å apart. Its energy is taken from the orbital that it empties, in the distorted cell with that orbital filled, since r²SCAN would spread it out, and moves with the valence-band top from r²SCAN to HSE06. It isn't known whether the defect can turn positive, since no starting structure put a second hole into the first one's distortion.", "At a charge of −1, it has 7 O at 2.54 to 3.01 Å, where Bi had 6 O at 2.15 to 2.91 Å, and lies 0.4 Å off the site. At a charge of 0 the defect has the localised hole. It is shared by two O, which close from 2.42 to 2.19 Å and hold 44% and 38% of its orbital.", "At a charge of +1 it or the atoms near it can rearrange, but the best such structure that was found didn't come out stable: it has 7 O at 2.57 to 2.83 Å, where Bi had 5 O at 2.15 to 2.60 Å, and lies 0.6 Å off the site, and two O have formed a bond of 1.54 Å.", "At a charge of 0 the defect can capture an electron from the conduction-band bottom, which frees 3.50 eV. The atoms then move, by 3.6 amu^½ Å in mass-weighted distance, and give 1.24 eV to phonons, so the emission peaks at 2.26 eV. Of that relaxation, 0.30 eV is the correction for the cell's size, mostly for the ions' polarisation beyond it. The motion and its forces are only those within the cell. By the forces that set off that motion, the phonons' mean energy is 86 meV, and so the Huang–Rhys factor is 14. That makes the band 0.77 eV wide at half its height in the cold, and 0.80 eV at 300 K. The two states' parabolas cross 1.0 eV up, which is the classical barrier to capture without light. Any error in HSE06's gap passes into these energies. Stiff modes rule the phonons' mean energy, and far softer ones the atoms' motion, so that Huang–Rhys factor can't be trusted. The electron is taken from its band's edge, though by this method it first traps itself in this crystal, by 0.56 eV, which would lower the zero-phonon line by as much. In our tests in GaN, this method's emission peaks were 0.15 to 0.9 eV too low.", "By this method a hole also traps itself in the perfect crystal, by 0.51 eV, so no more than the rest of its depth binds it to the defect.", "O₂ is taken as no richer than at 1000 K and 1 bar, and all else is at 0 K. With the Fermi level less than 2.10 eV below the conduction-band bottom its energy is below zero, so it would form until it had pushed the Fermi level back.", "With two or more holes, this defect may have a lower structure than the search found, since two O atoms can then bond, and not every pair was tried. So the values that this is likeliest to change aren't given, and the others are for the structures that were found.", "The remaining notes are on the crystal's structure and ground state.", "The ground state's band edges weren't searched for again with spin–orbit coupling, so its gap with that may be too wide.", "Without spin–orbit coupling, a wide gap in r²SCAN of an oxide of Bi is typically within about 10% of the measured edge of absorption."]}, "run_times": {"this_property": ["Our DFT code, r²SCAN single point (68 atoms, 18 k-points): 20 s on 16 vCPUs (AMD EPYC).", "Our DFT code, r²SCAN single point, 5 runs (136 atoms, 1 k-point): from 53 s (charged cell) to 3.9 min (spin-polarised) on 4 vCPUs (Intel Xeon), summing to 11 min.", "Our DFT code, HSE06 single point with band energies (68 atoms, 12 k-points, bands at 2 k-points): 6.1 min on 32 vCPUs (AMD EPYC).", "Our DFT code, r²SCAN single point with band energies (68 atoms, 30 k-points, bands at 4 k-points): 18 s on 16 vCPUs (AMD EPYC).", "Our DFT code, r²SCAN DFPT Γ-point phonons, permittivity and Born charges with their ground state (68 atoms, 18 k-points, further k-points of its own for the field's response): 7.0 min on 16 vCPUs (AMD EPYC).", "pydefect, finite-size charge corrections, 23 runs: 2 to 6 s each on 4 vCPUs (AMD EPYC), summing to 86 s.", "Our DFT code, r²SCAN single point with band energies (68 atoms, 30 k-points, bands at 12 k-points): 3.0 min on 4 vCPUs (Intel Xeon).", "Its runs, timed or not, include those on the perfect crystal, and any on an element, but not those behind its hull of competing phases."]}}